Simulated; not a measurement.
{"formula": "K11Cd2Sb5", "space_group": "P-1", "property": "effective masses", "method": {"name": "r²SCAN+rVV10 without spin–orbit coupling or phonons, as the bare bands' conductivity masses, averaged over each edge's carriers at 300 K", "program": "The DFT code and BoltzTraP2 26.3.1", "known_error": "We have no test on bands as narrow as its holes', whose masses depend strongly on the functional, and whose real carriers often hop as small polarons, while in our tests the electrons' masses of 12 semiconductors were 8% off HSE06's."}, "notes": ["A carrier's mass is the harmonic mean over directions.", "The distance to the next band is the least at one k-point, among the states within 0.1 eV of the edge.", "Spin–orbit coupling on its heavy atoms can change the masses markedly.", "Coordinates of k are in the reciprocal axes of the conventional cell.", "The remaining notes are on the crystal's structure and ground state.", "Without spin–orbit coupling, a narrow gap in r²SCAN+rVV10 of a compound of Sb, Te, Hg or Tl can be too wide as well as too narrow."], "caution": "Some of these results are doubtful; see the notes after them.", "structure": {"cell": {"a": 9.869, "b": 11.942, "c": 12.773, "alpha": 103.54, "beta": 97.24, "gamma": 107.61}, "sites": [["K", "2i", 0.054, 0.2069, 0.2668], ["K", "2i", 0.126, 0.4067, 0.0169], ["K", "2i", 0.1428, 0.9245, 0.0362], ["K", "2i", 0.2058, 0.0594, 0.5711], ["K", "2i", 0.2057, 0.5785, 0.5703], ["K", "2i", 0.3056, 0.3945, 0.776], ["K", "2i", 0.3428, 0.9082, 0.7839], ["K", "2i", 0.3663, 0.8262, 0.4404], ["K", "2i", 0.365, 0.334, 0.469], ["K", "2i", 0.3958, 0.7508, 0.1415], ["K", "2i", 0.4157, 0.2712, 0.1351], ["Cd", "2i", 0.0543, 0.5429, 0.2824], ["Cd", "2i", 0.0539, 0.8752, 0.2859], ["Sb", "2i", 0.0004, 0.2641, 0.5518], ["Sb", "2i", 0.1899, 0.1318, 0.8655], ["Sb", "2i", 0.1915, 0.6472, 0.8661], ["Sb", "2i", 0.3389, 0.5275, 0.2997], ["Sb", "2i", 0.3403, 0.0442, 0.308]], "relaxed_in": "r²SCAN+rVV10", "starting_structure": "a calculated one from the Materials Project"}, "values": {"electron_mass_mₑ": 0.19, "electron_masses_by_direction_mₑ": {"at 18° from the normal to the bc plane": 0.16, "across that direction": 0.22}, "electron_density_of_states_mass_mₑ": 0.19, "effective_density_of_conduction_states_at_300_K_per_cm3": 2e+18, "conduction_bottom_at": "Γ", "distance_to_the_next_conduction_band_eV": 0.48, "hole_mass_mₑ": 9.9, "hole_masses_by_direction_mₑ": {"at 25° from [111]": 7.3, "at 17° from [1−11]": 8.4, "at 11° from [10−1]": 22}, "hole_density_of_states_mass_mₑ": 9.0, "effective_density_of_valence_states_at_300_K_per_cm3": 6.7e+20, "valence_top_at": "near k = (0.28, 0.04, 0.22)", "distance_to_the_next_valence_band_eV": 0.0}, "ground_state": {"method": "r²SCAN+rVV10", "program": "dft", "energy_above_hull_meV_per_atom": 0, "magnetic_order": "none"}, "notes_on_the_results": {"notes": ["With spin–orbit coupling the valence top is at Γ, so the holes' masses may differ from these.", "A check of the slopes at some points suggests that the interpolation makes the holes about 8% too heavy."]}, "run_times": {"this_property": ["r²SCAN+rVV10 single point with band energies, 7 runs (36 atoms, 24 k-points): from 26 s (bands at 1 k-point) to 3.1 min (bands at 320 k-points) on 16 vCPUs (AMD EPYC), summing to 15 min.", "BoltzTraP2, band interpolation and Boltzmann transport (36 atoms, 15 bands, 481 irreducible k-points): 19 s on 4 vCPUs (AMD EPYC).", "Together these used 4.0 vCPU-hours."]}}